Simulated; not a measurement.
{"film": "amorphous HfAl₂O₅", "guest": "Sn", "charge": "+2", "method": "Plane-wave PAW DFT in our DFT code, at Γ, in fixed periodic cells with one added atom of the guest. Many starts were proposed by a learned potential, and r²SCAN found every structure here, with a cutoff of 330 eV, coarse grids and a held total spin. Energies are single points at those structures, with a free spin and the program's search for lower electronic states, in r²SCAN, r²SCAN+rVV10 and PBEsol at 570 eV, and in HSE06 and DD-PBE0 at 510 eV. (The cutoffs are smooth, and the program's warnings quote their upper ends, 10% higher.) Another method may prefer another site, spin or path than r²SCAN's. DD-PBE0 is PBE0 with 1/ε∞ of exact exchange, here 0.3. A full shell with a wide gap was tested for a magnetic state only in r²SCAN. There is no spin–orbit coupling, and no thermal or zero-point term. A cell's highest filled and lowest empty Kohn–Sham levels are given where they lie at the guest, shifted for its images, which can put them outside the gap.", "cells": "The film is modelled by 6 periodic cells, with no surface, which were chosen from 8 for a low energy and a wide gap. First the learned potential PET-MAD-S 1.6 quenched them from the melt at a median rate of about 70 K/ps, with springs to keep hot anions from pairing. r²SCAN, in an earlier build of our DFT code, then aged each by keeping whichever of over 100 local disturbances lowered it, and r²SCAN+rVV10 relaxed it to zero stress. This record uses 2 of them.", "check_against_measurements": "This film and charge haven't been checked. In the method's main check, which it missed, singly charged ions' barriers in SiO₂ and As₂Se₃ were about a quarter too low. Six looser comparisons were from 56% too low to 31% too high, and four disputed or doubtful measurements were missed by factors of 2 to 9.", "known_errors": "Cells' barriers scatter by a median 21% of their mean. A missed chain leaves a barrier too high, and a missed site too low. Searched twice as hard from another seed, 11 barriers under 2.8 eV moved by a mean of 7% (37% at worst). Higher ones are usually too high: 11 moved by a mean of 12% (39% at worst), mostly downwards. The RPA, at r²SCAN's structures, differed from 113 full shells' barriers by a mean of 4%, and VASP's r²SCAN from 14 barriers by 1%. In cells four times as large, 9 barriers at charge +1 moved by a mean of 1.4%, and 3 other saddles weren't found again. Real films have rarer and deeper traps, and other defects, than a few small cells do.", "film_alone": {"atoms_in_a_cell": {"Al": 28, "Hf": 14, "O": 70}, "density_g_per_cm3": 5.83, "r²SCAN_permittivity_at_Γ_as_a_median_of_three_cells": {"static": 13.56, "optical": 3.38}, "gap_at_Γ_eV": {"r²SCAN": 4.77, "r²SCAN+rVV10": 4.72, "PBEsol": 4.12, "HSE06": 5.89, "DD-PBE0": 7.15}}, "definitions": "A cell's barrier is the highest top on the lowest chain of hops found that takes the guest from its lowest site to a site at least 10 Å away, and counts from the lowest site. The search, in r²SCAN, pulled the guest from the low sites in many directions, ran elastic bands between some of them, converged the saddles that mattered, and relaxed to both sides of each. The other methods were run only at the first site and r²SCAN's one or two highest tops, so they can miss their own highest. It's that atom's own barrier, with no field and no other defect. The charge is the whole cell's, and the barrier has no correction for its images. The film's strain energy is that of its atoms as they stand, with the guest taken away, over the untouched film. Its lasting change compares the last site with the first, each emptied and relaxed. Two of the film's atoms count as bonded up to 0.33 Å over their covalent radii's sum, unless both are Si, Ge, B or P and they share two or more N, O or C neighbours. A bond is listed as broken or made only if their distance also changes by over 0.5 Å, and a metal's contacts with metals, Si or Ge aren't listed.", "this_charge's_mean_energy_over_the_stablest_at_mid-gap_eV": {"r²SCAN": 0.0, "HSE06": 0.0}, "methods_spread_percent_of_r²SCAN's": 10, "methods_agree_on_the_cells'_order": true, "by_cell": {"cell 1": {"search": "9 paths that a learned potential proposed, 357 pulls and 7 bands met 191 sites and 57 converged saddles, in 16,858 force calls, of which the last 4,760 gained little or nothing.", "r²SCAN": {"lowest_site": {"film's_bonds_changed": {"broken": {"Al–O": 12, "Hf–O": 2}, "made": {"Al–O": 6, "Hf–O": 4}}, "neighbours_Å": "O 2.09, O 2.23, O 2.33, O 2.49, O 2.59", "guest's_Bader_charge_e": 1.46, "cell's_moment_μB": 0, "highest_filled_level": {"over_the_film's_valence_edge_eV": 1.07, "share_on_the_guest": 0.4}, "film's_strain_energy_eV": 2.42, "atoms_within_3.6_Å_of_the_guest_xyz": "O 0.89 1.86 -0.38; O -1.47 1.07 1.28; O -1.91 0.42 -1.27; O 2.32 -0.62 -0.66; O -1.84 -1.79 0.33; Al 2.57 1.20 -0.33; Al -2.38 -0.66 1.71; O -0.94 -0.84 2.77; Al -2.61 1.65 -0.03; O 0.37 -1.33 -2.84; O 2.84 0.45 1.37; Al 1.92 -1.58 -2.04; Al -3.00 -1.04 -0.84; Al -0.80 1.01 3.05; Al 3.11 -1.27 0.87; O 0.97 1.29 3.09; O -0.20 1.71 -3.09; Al 1.03 2.71 -2.10"}, "highest_top": {"distance_from_the_lowest_site_Å": 2.2, "film's_bonds_changed_since_then": {"broken": {"Al–O": 4, "Hf–O": 3}, "made": {"Al–O": 3, "Hf–O": 3}}, "neighbours_Å": "O 1.98, O 2.00, O 2.36, Al 2.46", "guest's_Bader_charge_e": 1.36, "cell's_moment_μB": 0, "highest_filled_level": {"over_the_film's_valence_edge_eV": 0.98, "share_on_the_guest": 0.33}, "film's_strain_energy_eV": 4.31, "atoms_within_3.6_Å_of_the_guest_xyz": "O -0.35 0.35 1.91; O 1.40 -1.15 0.86; O -2.35 -0.03 -0.18; Al 0.86 0.01 -2.31; O -0.75 0.70 -2.47; O 2.09 0.92 -1.43; O 0.95 -1.72 -1.87; Al -2.21 0.04 1.70; Al 1.42 -0.13 2.41; O -1.97 -1.87 1.32; Al -2.40 0.51 -1.86; Al -0.22 2.16 2.19; Al 1.95 -2.39 -0.43; O 1.58 1.69 2.16; O -2.23 1.85 1.94"}, "hops": [{"top_eV": 2.66, "neighbours_at_the_top_Å": "O 2.04, O 2.07, Al 2.58, O 2.60", "next_site_eV": 0.28, "neighbours_there_Å": "O 2.14, O 2.30, O 2.33, O 2.50", "guest_moves_Å": 1.9, "film's_largest_move_Å": 1.5, "lesser_sites_passed": 4}, {"top_eV": 1.17, "neighbours_at_the_top_Å": "O 2.14, O 2.30, O 2.33, O 2.47", "next_site_eV": 0.38, "neighbours_there_Å": "O 2.29, O 2.36, O 2.44, O 2.46, O 2.60, O 2.62", "guest_moves_Å": 0.1, "film's_largest_move_Å": 1.7, "lesser_sites_passed": 2}, {"neighbours_at_the_top_Å": "O 1.98, O 2.00, O 2.36, Al 2.46", "next_site_eV": 0.59, "neighbours_there_Å": "O 2.04, O 2.12, O 2.13, O 2.52, Hf 2.91", "guest_moves_Å": 4.7, "film's_largest_move_Å": 0.9, "lesser_sites_passed": 5}, {"top_eV": 3.32, "neighbours_at_the_top_Å": "O 2.09, O 2.16, O 2.23, O 2.64, Al 2.96", "next_site_eV": 0.98, "neighbours_there_Å": "O 1.97, O 2.05, O 2.09, Hf 2.96, Hf 3.11", "guest_moves_Å": 3.9, "film's_largest_move_Å": 1.2, "lesser_sites_passed": 2}, {"top_eV": 3.49, "neighbours_at_the_top_Å": "O 2.06, O 2.21, O 2.37, O 2.47, O 2.60", "next_site_eV": 0.38, "neighbours_there_Å": "O 2.29, O 2.36, O 2.44, O 2.46, O 2.60, O 2.62", "guest_moves_Å": 3.1, "film's_largest_move_Å": 1.2, "lesser_sites_passed": 1}, {"top_eV": 1.18, "neighbours_at_the_top_Å": "O 2.11, O 2.16, O 2.40, O 2.56", "next_site_eV": 0.79, "neighbours_there_Å": "O 2.13, O 2.31, O 2.32, O 2.36", "guest_moves_Å": 2.1, "film's_largest_move_Å": 0.2}], "film's_bonds_changed_at_the_end": {"broken": {"Al–O": 4, "Hf–O": 4}, "made": {"Al–O": 6, "Hf–O": 3}}, "lasting_change_in_the_film_eV": 0.47}}, "cell 2": {"search": "9 paths that a learned potential proposed, 560 pulls and 23 bands met 242 sites and 51 converged saddles, in 25,649 force calls, of which the last 5,547 gained little or nothing. It had gone on from a lower site that was found after it first ended.", "r²SCAN": {"lowest_site": {"film's_bonds_changed": {"broken": {"Al–O": 10, "Hf–O": 13}, "made": {"Al–O": 15, "Hf–O": 11}}, "neighbours_Å": "O 2.06, O 2.17, O 2.26", "guest's_Bader_charge_e": 1.45, "cell's_moment_μB": 0, "highest_filled_level": {"over_the_film's_valence_edge_eV": 0.1, "share_on_the_guest": 0.38}, "film's_strain_energy_eV": 3.0, "atoms_within_3.6_Å_of_the_guest_xyz": "O -2.05 -0.13 -0.09; O -0.45 -1.99 0.75; O 0.15 1.22 1.90; O 1.58 -1.88 -1.21; Hf 0.96 2.82 0.96; O -0.94 -2.50 -1.68; O 1.73 -1.09 2.52; Al 0.58 -3.18 -0.38; O 2.35 0.49 -2.29; Hf -2.50 -2.16 -0.35; Al 3.03 -0.85 -1.37; O 2.41 2.44 -0.36; O -1.57 0.64 -3.02; O 3.50 -0.25 0.25"}, "highest_top": {"distance_from_the_lowest_site_Å": 1.9, "film's_bonds_changed_since_then": {"broken": {"Al–O": 9, "Hf–O": 9}, "made": {"Al–O": 8, "Hf–O": 8}}, "neighbours_Å": "O 2.08, O 2.08, O 2.42, O 2.45, O 2.46", "guest's_Bader_charge_e": 1.44, "cell's_moment_μB": 0, "highest_filled_level": {"over_the_film's_valence_edge_eV": 0.98, "share_on_the_guest": 0.34}, "film's_strain_energy_eV": 5.36, "atoms_within_3.6_Å_of_the_guest_xyz": "O -0.31 -0.60 -1.97; O 0.13 -1.92 0.79; O 0.49 0.24 2.36; O -2.41 0.33 -0.25; O 2.11 1.26 0.04; Hf -1.60 1.08 -2.05; Al 2.38 0.51 1.70; Hf -0.75 -1.32 2.56; Al 2.01 1.43 -1.75; O 0.46 2.00 -2.47; O -1.42 2.33 1.88; O 2.58 -1.22 1.72; Al -1.40 -1.92 -2.44; Al 1.74 -2.76 1.07; O -2.54 -0.58 2.33; O -2.31 -2.55 -0.85"}, "hops": [{"top_eV": 1.18, "top_is": "the highest point of a pull or a band, as no saddle converged", "neighbours_at_the_top_Å": "O 2.13, O 2.22, O 2.56, O 2.63", "next_site_eV": 0.45, "neighbours_there_Å": "O 2.06, O 2.12, O 2.18", "guest_moves_Å": 0.3, "film's_largest_move_Å": 1.4, "lesser_sites_passed": 1}, {"top_eV": 1.49, "top_is": "the highest point of a pull or a band, as no saddle converged", "neighbours_at_the_top_Å": "O 1.96, O 1.98, O 2.29, O 2.65, Hf 2.73", "next_site_eV": 0.16, "neighbours_there_Å": "O 2.02, O 2.05, O 2.17, O 2.33, Hf 2.89", "guest_moves_Å": 0.4, "film's_largest_move_Å": 1.5, "lesser_sites_passed": 1}, {"top_eV": 2.9, "top_is": "the highest point of a pull or a band, as no saddle converged", "neighbours_at_the_top_Å": "O 1.92, O 2.05, O 2.07, Hf 2.79", "next_site_eV": 1.68, "neighbours_there_Å": "O 2.03, O 2.15, O 2.22, O 2.55, O 2.60, Hf 2.99", "guest_moves_Å": 0.9, "film's_largest_move_Å": 1.4, "lesser_sites_passed": 1}, {"top_eV": 4.02, "neighbours_at_the_top_Å": "O 2.08, O 2.08, O 2.42, O 2.45, O 2.46", "next_site_eV": 0.5, "neighbours_there_Å": "O 2.25, O 2.26, O 2.37, O 2.62", "guest_moves_Å": 5.0, "film's_largest_move_Å": 1.5, "lesser_sites_passed": 5}, {"top_eV": 1.24, "top_is": "the highest point of a pull or a band, as no saddle converged", "neighbours_at_the_top_Å": "O 2.02, O 2.40, O 2.43, O 2.50, O 2.52", "next_site_eV": 0.27, "neighbours_there_Å": "O 2.04, O 2.06, O 2.28, O 2.31, Hf 2.84", "guest_moves_Å": 2.0, "film's_largest_move_Å": 1.1, "lesser_sites_passed": 1}, {"top_eV": 3.18, "neighbours_at_the_top_Å": "O 2.02, O 2.07, O 2.11, O 2.62, Hf 2.88", "next_site_eV": 2.95, "neighbours_there_Å": "O 1.98, O 2.25, O 2.26, O 2.35, Hf 3.02", "guest_moves_Å": 3.5, "film's_largest_move_Å": 2.2, "lesser_sites_passed": 4}], "film's_bonds_changed_at_the_end": {"broken": {"Al–O": 7, "Hf–O": 8}, "made": {"Al–O": 9, "Hf–O": 8}}, "lasting_change_in_the_film_eV": 1.13}}}, "doubts": ["Some of these results are doubtful; see the notes after them."], "notes_on_the_results": {"doubts": ["In cell 2 the guest leaves the film damaged, so a lower way probably exists, which may be a collective one."]}, "run_times": ["further relaxations at one charge, in r²SCAN at the searches' cutoff, in our DFT code (113 atoms): 70 s on one H200.", "a stretch of the search for hops, in r²SCAN at the searches' cutoff, in our DFT code, 2 runs (113 atoms): 367 to 1,327 s each on one H200.", "searches for saddles and their ends with a learned potential, and not DFT, 6 runs (113 atoms): 652 to 827 s each on one shared H100.", "saddles from proposed paths, in r²SCAN at the searches' cutoff, in our DFT code (113 atoms): 230 s on one H200.", "single points in r²SCAN, with the search for lower states, in our DFT code, 9 runs (112 to 113 atoms): 171 to 811 s each on 8 vCPUs (AMD EPYC 9755).", "single points in r²SCAN, then r²SCAN+rVV10, then PBEsol, with the search for lower states, in our DFT code, 5 runs (113 atoms): 157 to 198 s each on 8 vCPUs (AMD EPYC 9755).", "single points in HSE06, then DD-PBE0, with the search for lower states, in our DFT code, 5 runs (113 atoms): 19 to 24 s each on one H100.", "relaxations of the film with the guest taken out, in r²SCAN at the searches' cutoff, in our DFT code, 3 runs (112 atoms): 247 to 597 s each on 4 vCPUs (AMD EPYC 9755).", "further relaxations at one charge, in r²SCAN at the searches' cutoff, in our DFT code (113 atoms): 86 s on one H100.", "a stretch of the search for hops, in r²SCAN at the searches' cutoff, in our DFT code, 4 runs (113 atoms): 355 to 1,138 s each on one H100.", "saddles from proposed paths, in r²SCAN at the searches' cutoff, in our DFT code, 2 runs (113 atoms): 64 to 109 s each on one H100.", "bands that could complete a lower chain, in r²SCAN at the searches' cutoff, in our DFT code, 2 runs (113 atoms): 55 to 62 s each on one H100."]}